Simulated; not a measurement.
{"formula": "Ba2Pd4In3Sb", "space_group": "P-4m2", "property": "Bader charges", "method": {"name": "r²SCAN, with Bader's analysis of the density", "program": "our DFT code", "known_error": "In our tests on over 100 crystals, our DFT code's and VASP's mean charges of an element differed by 0.01 e in the median, and by about 0.3 e at most, in perchlorates, where our DFT code's match a calculation with all the electrons."}, "notes": ["Sites are numbered by element in the order of the structure's list, and are given only where an element's atoms differ by 0.05 e or more.", "A Bader charge is not an oxidation state: in a salt it's usually smaller, and in an alloy it also counts how the atoms share the space.", "Our own script averages the atoms' charges, and gives any maximum of the density on a bond between two like atoms of a non-metal or metalloid to those atoms.", "Electrons between the atoms, as in an electride, count as an atom's unless the density has a maximum there.", "The values leave out spin–orbit coupling."], "structure": {"cell": {"a": 4.838, "c": 10.556}, "sites": [["Ba", "2g", 0, 0.5, 0.2422], ["Pd", "1a", 0, 0, 0], ["Pd", "1b", 0.5, 0.5, 0], ["Pd", "2g", 0, 0.5, 0.6226], ["In", "1c", 0.5, 0.5, 0.5], ["In", "2g", 0, 0.5, 0.8829], ["Sb", "1d", 0, 0, 0.5]], "relaxed_in": "r²SCAN", "starting_structure": "a calculated one from the Alexandria database"}, "values": {"mean_charges_e": {"Ba": 1.29, "Pd": -0.82, "In": 0.29, "Sb": -0.18}, "charges_of_unlike_sites_e": {"Pd1": -0.79, "Pd2": -0.78, "Pd3": -0.85, "In1": 0.34, "In2": 0.26}, "mean_basin_volumes_Å3": {"Ba": 26.6, "Pd": 24.6, "In": 22.6, "Sb": 27.3}}, "ground_state": {"method": "r²SCAN", "program": "our DFT code", "energy_above_hull_meV_per_atom": 79, "magnetic_order": "none"}, "run_times": {"this_property": ["Our DFT code, r²SCAN single point with Bader charges (10 atoms, 384 k-points): 56 s on 4 vCPUs (AMD EPYC)."]}}